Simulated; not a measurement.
{"formula": "LaAg(SeO4)2", "space_group": "P-3m1", "property": "Bader charges", "method": {"name": "r²SCAN, with Bader's analysis of the density", "program": "our DFT code", "known_error": "In our tests on over 100 crystals, our DFT code's and VASP's mean charges of an element differed by 0.01 e in the median, and by about 0.3 e at most, in perchlorates, where our DFT code's match a calculation with all the electrons."}, "notes": ["Sites are numbered by element in the order of the structure's list, and are given only where an element's atoms differ by 0.05 e or more.", "A Bader charge is not an oxidation state: in a salt it's usually smaller, and in an alloy it also counts how the atoms share the space.", "Our own script averages the atoms' charges, and gives any maximum of the density on a bond between two like atoms of a non-metal or metalloid to those atoms.", "The remaining notes are on the crystal's structure and ground state.", "r²SCAN puts Cu's and Ag's filled d levels too high, so such a compound's gap is typically 0.8 to 1.5 eV too narrow, and can close."], "caution": "The crystal's structure or ground state is in some doubt; see the notes after the results.", "values": {"mean_charges_e": {"Ag": 0.76, "La": 2.33, "Se": 3.02, "O": -1.14}, "charges_of_unlike_sites_e": {"O1": -1.05, "O2": -1.17}, "mean_basin_volumes_Å3": {"Ag": 19.5, "La": 19.7, "Se": 8.1, "O": 17.0}}, "structure": {"cell": {"a": 5.761, "c": 6.978}, "sites": [["Ag", "1a", 0, 0, 0], ["La", "1b", 0, 0, 0.5], ["Se", "2d", "1/3", "2/3", 0.1852], ["O", "2d", "1/3", "2/3", 0.9552], ["O", "6i", 0.1791, 0.8209, 0.2741]], "relaxed_in": "r²SCAN", "starting_structure": "a calculated one from the Alexandria database"}, "ground_state": {"method": "r²SCAN", "program": "our DFT code", "energy_above_hull_meV_per_atom": 71, "magnetic_order": "none"}, "notes_on_the_results": {"notes": ["The basins leave out 5% of the cell, where the density is under 0.001 electrons per bohr³.", "The remaining notes are on the crystal's structure and ground state.", "The crystal lies 71 meV per atom above another structure of this formula, one built by analogy with a form of NaPrSe₂O₈, in space group P-1."]}, "run_times": {"this_property": ["Our DFT code, r²SCAN single point with Bader charges (12 atoms, 243 k-points): 14 s on 4 vCPUs (AMD EPYC)."]}}